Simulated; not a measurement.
{"formula": "Cs7Mg6F19", "space_group": "C2/m", "property": "relaxed structure and formation energy", "method": {"name": "r²SCAN", "program": "dft", "known_error": "On oxides and halides in our tests, it missed measured formation enthalpies by 0.07 eV per atom and volumes by 1% on average. Its competing phases and elements may have used any of our builds. Put on one zero, their energies agreed within 0.13 meV per atom in nine of ten, but about one magnetic run in fifty ended in another state."}, "notes": ["A learned potential took the relaxation's first steps, and DFT finished it. No distortion of lower symmetry was looked for, except any that an order of spins or orbitals brings, so the crystal may be unstable against one.", "The hull is built from a list of measured and predicted phases of these elements, in the same method. Most of those were relaxed by a learned potential and then loosely by DFT, which in a few left the potential's cell as it was.", "A label such as Cs1 counts that element's sites, in the structure's order.", "The formation energy is relative to bcc Cs, hcp Mg and F₂ molecules.", "Our list of phases has no other structure of this formula, so none was compared.", "The gap of a halide in r²SCAN is typically 25 to 35% too narrow, by our tests."], "values": {"formation_energy_eV_per_atom": -3.472, "energy_above_hull_meV_per_atom": 0, "cohesive_energy_eV_per_atom": 4.46, "band_gap_eV": 7.62, "gap_is_direct": false, "least_direct_gap_eV": 7.64, "density_g_per_cm3": 4.37, "volume_Å3_per_atom": 17.06, "magnetic_order": "none", "dimensions_of_bonding": 3, "is_polar": false, "nearest_neighbours_Å": {"Mg–F": 1.92, "Cs–F": 2.98}, "neighbours": {"Cs1 and Cs3": "12 F at 3.05 to 3.21 Å", "Cs2": "10 F at 2.98 to 3.27 Å", "Cs4": "11 F at 3.06 to 3.36 Å", "Mg1 and Mg3": "6 F at 1.92 to 2.08 Å [MgF₆ octahedron, angles 77 to 101°]", "Mg2": "6 F (4 at 1.98 and 2 at 1.99 Å) [MgF₆ octahedron, angles 81 to 100°]", "F1 and F5": "2 Mg at 1.99 to 2.03 Å (177 to 180° apart) and 4 Cs at 3.05 to 3.27 Å", "F2": "1 Mg at 1.92 Å and 5 Cs at 2.98 to 3.36 Å", "F3, F4, F6 and F7": "2 Mg at 1.98 to 2.08 Å (84 to 85° apart) and 4 Cs at 3.04 to 3.32 Å"}, "shortest_distances_of_other_pairs_Å": {"Mg–Mg": 2.72, "Cs–Mg": 3.64, "Cs–Cs": 3.93}, "lowest_mixture_of_other_formulas": [{"formula": "Cs4Mg3F10", "space_group": "Cmce", "share_of_atoms": 0.93, "formation_energy_eV_per_atom": -3.444, "structure_is_from": "the Materials Project"}, {"formula": "MgF2", "space_group": "P4_2/mnm", "share_of_atoms": 0.07, "formation_energy_eV_per_atom": -3.835, "structure_is_from": "the Materials Project"}], "energy_above_that_mixture_meV_per_atom": -1}, "structure": {"cell": {"a": 15.156, "b": 6.137, "c": 11.919, "beta": 99.92}, "sites": [["Cs", "2a", 0, 0, 0], ["Cs", "4i", 0.0709, 0, 0.6547], ["Cs", "4i", 0.288, 0, 0.9082], ["Cs", "4i", 0.3429, 0, 0.5495], ["Mg", "4i", 0.1536, 0, 0.2712], ["Mg", "4i", 0.3232, 0, 0.2255], ["Mg", "4i", 0.489, 0, 0.1677], ["F", "2b", 0, 0.5, 0], ["F", "4i", 0.127, 0, 0.4229], ["F", "4i", 0.2038, 0, 0.1249], ["F", "4i", 0.4441, 0, 0.3231], ["F", "8j", 0.0727, 0.2544, 0.2163], ["F", "8j", 0.1167, 0.2902, 0.863], ["F", "8j", 0.2383, 0.2899, 0.6886]], "relaxed_in": "r²SCAN", "before_relaxation": {"source": "a guess, made by putting other elements into another crystal's structure, and relaxing or resizing it with learned potentials", "space_group": "C2/m", "cell": {"a": 15.143, "b": 6.135, "c": 11.926, "beta": 99.53}, "sites": [["Cs", "2a", 0, 0, 0], ["Cs", "4i", 0.0715, 0, 0.6552], ["Cs", "4i", 0.2878, 0, 0.908], ["Cs", "4i", 0.3432, 0, 0.5486], ["Mg", "4i", 0.1535, 0, 0.2709], ["Mg", "4i", 0.3229, 0, 0.2249], ["Mg", "4i", 0.4887, 0, 0.1675], ["F", "2b", 0, 0.5, 0], ["F", "4i", 0.1269, 0, 0.4232], ["F", "4i", 0.2037, 0, 0.1247], ["F", "4i", 0.4433, 0, 0.3225], ["F", "8j", 0.0723, 0.2547, 0.2167], ["F", "8j", 0.1167, 0.2903, 0.8637], ["F", "8j", 0.2387, 0.2894, 0.6891]]}}, "notes_on_the_results": {"notes": ["Through its 6 F, Mg1 shares a face with 1 Mg, and corners with 2 Mg (Mg–F–Mg 177°). Through its 6 F, Mg2 shares faces with 2 Mg. Through its 6 F, Mg3 shares a face with 1 Mg, and corners with 3 Mg (Mg–F–Mg 177 to 180°). That count leaves out Cs.", "The relaxed crystal is itself among the listed phases, one built by analogy with a form of Cs₇Cu₆F₁₉.", "No moments survive from a start with parallel spins.", "The band gap is indirect, from the zone-boundary point k = (1, 0, 0) to Γ. The least direct gap lies at Γ. Here k is in the reciprocal axes of the conventional cell."]}, "run_times": {"relaxation_and_ground_state": ["The learned potential PET-MAD, first guess at the structure, which DFT may not use (32 atoms): 11 s on 4 vCPUs (AMD EPYC).", "r²SCAN single point, 2 runs (32 atoms): 19 s (80 k-points) and 33 s (24 k-points, spin-polarised) on 16 vCPUs (Intel Xeon).", "r²SCAN relaxation (32 atoms, 24 k-points, 4 steps): 22 s on 16 vCPUs (Intel Xeon).", "r²SCAN single point with band energies, 2 runs (32 atoms, 24 k-points): 15 s (bands at 21 k-points) and 45 s (bands at 60 k-points) on 16 vCPUs (Intel Xeon).", "Together these used 36 vCPU-minutes."]}}